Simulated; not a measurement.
{"formula": "LiAg3HfS4", "space_group": "P-43m", "property": "relaxed structure and formation energy", "method": {"name": "r²SCAN", "program": "dft", "known_error": "On compounds other than oxides and halides in our tests, it missed measured formation enthalpies by 0.06 eV per atom and volumes by 1.6% on average. Its competing phases and elements may have used any of our builds. Put on one zero, their energies agreed within 0.13 meV per atom in nine of ten, but about one magnetic run in fifty ended in another state."}, "notes": ["A learned potential took the relaxation's first steps, and DFT finished it. No distortion of lower symmetry was looked for, except any that an order of spins or orbitals brings, so the crystal may be unstable against one.", "The values with spin–orbit coupling rest on a further run, with no atom moved. All the others leave it out.", "The hull is built from a list of measured and predicted phases of these elements, in the same method. Most of those were relaxed by a learned potential and then loosely by DFT, which in a few left the potential's cell as it was.", "In our tests the cohesive energies of 22 transition metals missed by 0.4 eV per atom on average, and a compound carries its elements' errors in proportion.", "The formation energy is relative to bcc Li, fcc Ag, hcp Hf and orthorhombic S₈.", "Our list of phases has no other structure of this formula, so none was compared.", "r²SCAN puts Cu's and Ag's filled d levels too high, so such a compound's gap is typically 0.6 to 1.1 eV too narrow, and can close."], "values": {"formation_energy_eV_per_atom": -0.845, "energy_above_hull_meV_per_atom": 98, "cohesive_energy_eV_per_atom": 4.0, "band_gap_eV": 1.83, "gap_is_direct": false, "least_direct_gap_eV": 2.17, "density_g_per_cm3": 4.88, "volume_Å3_per_atom": 24.09, "magnetic_order": "none", "formation_energy_with_spin_orbit_eV_per_atom": -0.843, "band_gap_with_spin_orbit_eV": 1.78, "least_direct_gap_with_spin_orbit_eV": 2.08, "dimensions_of_bonding": 3, "is_polar": false, "nearest_neighbours_Å": {"Hf–S": 2.44, "Ag–S": 2.55, "Li–S": 2.77}, "neighbours": {"Li": "4 S at 2.77 Å [LiS₄ tetrahedron]", "Ag": "4 S at 2.55 Å and 2 Hf at 3.00 Å [AgS₄ tetrahedron, angles 102 to 113°]", "Hf": "4 S at 2.44 Å and 6 Ag at 3.00 Å [HfS₄ tetrahedron]", "S": "1 Hf at 2.44 Å, 3 Ag at 2.55 Å and 1 Li at 2.77 Å"}, "lowest_mixture_of_other_formulas": [{"formula": "Ag2S", "space_group": "Cmcm", "share_of_atoms": 0.5, "formation_energy_eV_per_atom": -0.125, "structure_is_from": "the Materials Project"}, {"formula": "Li2HfS3", "space_group": "C2/m", "share_of_atoms": 0.333, "formation_energy_eV_per_atom": -1.739, "structure_is_from": "Alexandria"}, {"formula": "HfS2", "space_group": "P-3m1", "share_of_atoms": 0.167, "formation_energy_eV_per_atom": -1.804, "structure_is_from": "the Materials Project"}], "energy_above_that_mixture_meV_per_atom": 98}, "structure": {"cell": {"a": 6.007}, "sites": [["Li", "1a", 0, 0, 0], ["Ag", "3c", 0, 0.5, 0.5], ["Hf", "1b", 0.5, 0.5, 0.5], ["S", "4e", 0.2659, 0.2659, 0.2659]], "relaxed_in": "r²SCAN", "before_relaxation": {"source": "a calculated one from the Open Quantum Materials Database", "space_group": "P-43m", "cell": {"a": 6.017}, "sites": [["Li", "1a", 0, 0, 0], ["Ag", "3c", 0, 0.5, 0.5], ["Hf", "1b", 0.5, 0.5, 0.5], ["S", "4e", 0.2648, 0.2648, 0.2648]]}}, "notes_on_the_results": {"notes": ["Through its 4 S, Li shares corners with 12 Ag and 4 Hf. Through its 4 S, Ag shares edges with 2 Hf, and corners with 4 Li and 8 Ag (Ag–S–Ag 113°). Through its 4 S, Hf shares edges with 6 Ag, and corners with 4 Li.", "No moments survive from a start with parallel spins.", "The band gap is indirect, from R to Γ. The least direct gap lies at Γ."]}, "run_times": {"relaxation_and_ground_state": ["The learned potential PET-MAD, first guess at the structure, which DFT may not use (9 atoms): 13 s on 4 vCPUs (Intel Xeon).", "r²SCAN single point, 3 runs (9 atoms): from 6 s (32 k-points) to 9 s (256 k-points) on 4 vCPUs (Intel Xeon), summing to 23 s.", "r²SCAN relaxation (9 atoms, 54 k-points, 5 steps): 10 s on 4 vCPUs (Intel Xeon).", "r²SCAN single point with band energies, 2 runs (9 atoms, 54 k-points): 7 s (bands at 4 k-points) and 10 s (bands at 19 k-points) on 4 vCPUs (Intel Xeon).", "r²SCAN+SOC single point with band energies (9 atoms, 32 k-points, bands at 8 k-points): 17 s on 4 vCPUs (Intel Xeon).", "Together these used 5.3 vCPU-minutes."]}}